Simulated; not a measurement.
{"formula": "C22H36CuN6O12", "space_group": "P-1", "property": "relaxed structure and formation energy", "method": {"name": "r²SCAN+rVV10", "program": "dft", "known_error": "On molecular and organic crystals with hydrogen in our tests, none with a Hubbard U, it put 14 formation energies 0.1 eV per atom below their measured enthalpies, and made volumes 5% too small, on average. Its competing phases and elements may have used any of our builds. Put on one zero, their energies agreed within 0.13 meV per atom in nine of ten, but about one magnetic run in fifty ended in another state."}, "notes": ["The hull is built from a list of measured and predicted phases of these elements, in the same method. Most of those were relaxed by a learned potential and then loosely by DFT, which in a few left the potential's cell as it was.", "In our tests the cohesive energies of 22 transition metals missed by 0.4 eV per atom on average, and a compound carries its elements' errors in proportion.", "The formation energy leaves out zero-point energy, which matters with so much hydrogen, and in our tests those of compounds rich in N–H bonds lay 0.06 to 0.19 eV per atom below their measured enthalpies.", "The cohesive energy is relative to free atoms, and not to free molecules.", "An organic compound can lie far above the hull and still keep, since its bonds change only over high barriers.", "The groups are judged by their atoms' distances, and leave out bonds to metals.", "A label such as N1 counts that element's sites, in the structure's order.", "The formation energy is relative to N₂ molecules, H₂ molecules, fcc Cu, graphite and O₂ molecules.", "Our list of phases has no other structure of this formula, so none was compared.", "r²SCAN binds monovalent Cu in oxides too weakly against divalent Cu and the metal, by about 0.1 eV for each Cu atom in our test against measurement. So it makes Cu₂O unstable against CuO and Cu, though the real one is stable.", "Without a U, the gap in r²SCAN+rVV10 of a compound with moments on an open d shell can be several times too narrow.", "r²SCAN+rVV10 can choose the wrong magnetic order, or give one to a crystal that really has none."], "caution": "Some of these results are doubtful; see the notes after them.", "values": {"formation_energy_eV_per_atom": -0.456, "energy_above_hull_meV_per_atom": 136, "cohesive_energy_eV_per_atom": 4.62, "band_gap_eV": 1.79, "gap_is_direct": false, "least_direct_gap_eV": 1.8, "density_g_per_cm3": 1.67, "volume_Å3_per_atom": 8.24, "magnetic_order": "ferromagnetic", "kind_of_order_is_decided_in_this_method": false, "net_moment_μB_per_formula_unit": 1.0, "covalent_groups_of_non_metals_per_formula_unit": {"C8H9N2O4": 2, "C3H7NO": 2, "H2O": 2}, "dimensions_of_bonding": 0, "is_polar": false, "nearest_neighbours_Å": {"H–O": 0.98, "N–H": 1.06, "H–C": 1.09, "C–O": 1.23, "N–C": 1.33, "N–Cu": 1.97}, "neighbours": {"N1": "2 C at 1.33 and 1.37 Å (107° apart) and 1 Cu at 1.97 Å", "N2": "1 H at 1.06 Å and 2 C at 1.34 and 1.36 Å (C–N–C 109°)", "N3": "3 C (1 at 1.33 and 2 at 1.45 Å)", "H1, H3, H4, H5, H6, H7, H8, H9, H11, H12, H15, H16, H17 and H18": "1 C at 1.09 to 1.10 Å", "H2": "1 O at 1.05 Å, facing 1 O at 1.43 Å (O–H···O 177°)", "H10": "1 O at 1.00 Å, facing 1 O at 1.69 Å (O–H···O 175°)", "H13": "1 O at 0.98 Å, facing 1 O at 1.86 Å (O–H···O 167°)", "H14": "1 N at 1.06 Å, facing 1 O at 1.59 Å (N–H···O 168°)", "Cu": "2 N at 1.97 Å and 4 O (2 at 2.01 and 2 at 2.48 Å) [CuN₂O₄ octahedron, uneven bonds, angles 75 to 105°]", "C1 and C8": "2 O at 1.23 to 1.31 Å (122 to 125° apart) and 1 C at 1.47 to 1.48 Å", "C2 and C6": "1 N at 1.36 to 1.37 Å and 2 C at 1.38 to 1.48 Å", "C3 and C9": "2 H at 1.09 to 1.10 Å (106 to 108° apart) and 2 C at 1.48 to 1.54 Å (C–C–C 110 to 113°)", "C4 and C10": "3 H at 1.09 Å and 1 N at 1.45 Å", "C5": "3 H at 1.09 Å and 1 C at 1.52 Å", "C7": "2 N at 1.33 and 1.34 Å (110° apart) and 1 C at 1.48 Å", "C11": "1 H at 1.10 Å, 1 O at 1.24 Å and 1 N at 1.33 Å (O–C–N 124°)", "O1": "1 H at 1.05 Å and 1 C at 1.31 Å", "O2": "1 C at 1.23 Å and 1 Cu at 2.48 Å (C–O–Cu 107°)", "O3, O5 and O6": "1 C at 1.24 to 1.26 Å", "O4": "2 H at 0.98 and 1.00 Å (106° apart) and 1 Cu at 2.01 Å"}, "lowest_mixture_of_other_formulas": [{"formula": "(NH4)2CO3·H2O", "space_group": "Pnma", "share_of_atoms": 0.331, "formation_energy_eV_per_atom": -0.855, "structure_is_from": "OQMD"}, {"formula": "NH3·H2O", "space_group": "Pbca", "share_of_atoms": 0.273, "formation_energy_eV_per_atom": -0.675}, {"formula": "C", "share_of_atoms": 0.266}, {"formula": "H2O", "space_group": "R-3", "share_of_atoms": 0.117, "formation_energy_eV_per_atom": -1.067, "structure_is_from": "the Materials Project"}, {"formula": "Cu", "share_of_atoms": 0.013}], "energy_above_that_mixture_meV_per_atom": 136}, "structure": {"cell": {"a": 7.059, "b": 9.129, "c": 11.025, "alpha": 73.96, "beta": 84.89, "gamma": 68.4}, "sites": [["N", "2i", 0.1301, 0.7613, 0.0323], ["N", "2i", 0.3053, 0.4994, 0.0981], ["N", "2i", 0.3805, 0.0161, 0.6285], ["H", "2i", 0.0019, 0.6581, 0.3298], ["H", "2i", 0.0723, 0.5916, 0.77], ["H", "2i", 0.063, 0.0876, 0.6216], ["H", "2i", 0.0994, 0.5666, 0.5531], ["H", "2i", 0.1842, 0.107, 0.4721], ["H", "2i", 0.2069, 0.7156, 0.4847], ["H", "2i", 0.201, 0.9107, 0.5713], ["H", "2i", 0.1903, 0.4638, 0.3539], ["H", "2i", 0.2544, 0.7883, 0.2424], ["H", "2i", 0.299, 0.1061, 0.9452], ["H", "2i", 0.3208, 0.2451, 0.6624], ["H", "2i", 0.36, 0.5073, 0.5185], ["H", "2i", 0.3808, 0.9165, 0.9594], ["H", "2i", 0.4022, 0.3894, 0.1581], ["H", "2i", 0.4266, 0.2233, 0.5123], ["H", "2i", 0.3848, 0.1157, 0.2454], ["H", "2i", 0.4521, 0.594, 0.2718], ["H", "2i", 0.419, 0.8747, 0.3488], ["Cu", "1a", 0, 0, 0], ["C", "2i", 0.0015, 0.79, 0.8251], ["C", "2i", 0.1203, 0.6885, 0.9407], ["C", "2i", 0.1628, 0.5898, 0.3543], ["C", "2i", 0.1962, 0.0318, 0.5691], ["C", "2i", 0.2099, 0.5953, 0.4845], ["C", "2i", 0.2301, 0.5227, 0.9818], ["C", "2i", 0.2438, 0.6438, 0.1267], ["C", "2i", 0.2649, 0.3865, 0.9245], ["C", "2i", 0.2894, 0.6594, 0.2499], ["C", "2i", 0.4288, 0.1615, 0.6126], ["C", "2i", 0.4857, 0.8782, 0.7109], ["O", "2i", 0.013, 0.2825, 0.2589], ["O", "2i", 0.0842, 0.062, 0.1892], ["O", "2i", 0.187, 0.4209, 0.8168], ["O", "2i", 0.2651, 0.0171, 0.9276], ["O", "2i", 0.3666, 0.2443, 0.9878], ["O", "2i", 0.4458, 0.7512, 0.7368]], "relaxed_in": "r²SCAN+rVV10", "before_relaxation": {"source": "a measured one from the Crystallography Open Database", "space_group": "P-1", "cell": {"a": 7.283, "b": 9.25, "c": 11.333, "alpha": 75.26, "beta": 87.31, "gamma": 68.42}, "sites": [["N", "2i", 0.1271, 0.7621, 0.0343], ["N", "2i", 0.2981, 0.5045, 0.0992], ["N", "2i", 0.3732, 0.0104, 0.6344], ["H", "2i", 0.0414, 0.624, 0.3336], ["H", "2i", 0.0573, 0.6221, 0.7687], ["H", "2i", 0.0884, 0.052, 0.609], ["H", "2i", 0.1159, 0.5845, 0.5282], ["H", "2i", 0.1951, 0.0793, 0.4866], ["H", "2i", 0.2097, 0.7114, 0.4668], ["H", "2i", 0.2291, 0.9041, 0.5639], ["H", "2i", 0.2328, 0.4684, 0.3573], ["H", "2i", 0.2328, 0.7782, 0.246], ["H", "2i", 0.2814, 0.0939, 0.9515], ["H", "2i", 0.2918, 0.2331, 0.6529], ["H", "2i", 0.3439, 0.5288, 0.5098], ["H", "2i", 0.3588, 0.9299, 0.9707], ["H", "2i", 0.3707, 0.4138, 0.1461], ["H", "2i", 0.4144, 0.2068, 0.5375], ["H", "2i", 0.416, 0.1167, 0.2424], ["H", "2i", 0.4208, 0.6199, 0.2659], ["H", "2i", 0.4788, 0.8605, 0.3322], ["Cu", "1a", 0, 0, 0], ["C", "2i", 0.008, 0.7896, 0.8284], ["C", "2i", 0.1222, 0.6888, 0.9434], ["C", "2i", 0.1827, 0.5825, 0.3528], ["C", "2i", 0.2075, 0.0115, 0.5679], ["C", "2i", 0.216, 0.6037, 0.4754], ["C", "2i", 0.2286, 0.5262, 0.9834], ["C", "2i", 0.2356, 0.6463, 0.1284], ["C", "2i", 0.2665, 0.3908, 0.9254], ["C", "2i", 0.2787, 0.6646, 0.2491], ["C", "2i", 0.4026, 0.1601, 0.6221], ["C", "2i", 0.4819, 0.8785, 0.7143], ["O", "2i", 0.0048, 0.2809, 0.2553], ["O", "2i", 0.0724, 0.0652, 0.1854], ["O", "2i", 0.1933, 0.426, 0.8193], ["O", "2i", 0.2598, 0.0142, 0.9397], ["O", "2i", 0.3653, 0.2523, 0.9863], ["O", "2i", 0.4586, 0.7498, 0.7359]]}}, "measured": ["The calculation began from the structure of COD 2226931 (He et al., Acta Crystallographica E, 2010, doi:10.1107/S1600536810025249)."], "notes_on_the_results": {"notes": ["DFT reaches this structure both by itself and after a learned potential has taken the relaxation's first steps. No distortion of lower symmetry was looked for, except any that an order of spins or orbitals brings, so the crystal may be unstable against one.", "Another state ties with parallel spins, which are shown by convention.", "Its volume ends 7% smaller than in the measured structure from which it began. The calculation leaves out thermal and zero-point expansion.", "The strongest bonds, judged by their lengths, form separate CuC₁₆O₁₀N₄H₂₂ and C₃H₇ON groups, and the shortest contact between those is H–O at 1.59 Å. Between atoms other than H it is N–O at 2.63 Å.", "The magnetic order is undecided, since the lowest states are too close to rank with confidence. The spins lie 7.1 Å or more apart and hardly couple, so they would be paramagnetic at all but the lowest temperatures.", "The band gap is indirect, from the zone-boundary point k = (0, 0, 0.5) to the zone-boundary point k = (0, 0.5, 0). Both edges of the gap belong to the minority spin. The least direct gap within one spin lies at the zone-boundary point k = (0, 0.5, 0.5). Here k is in the reciprocal axes of the conventional cell."]}, "run_times": {"relaxation_and_ground_state": ["The learned potential PET-MAD, first guess at the structure, which DFT may not use (77 atoms): 78 s on 4 vCPUs (AMD EPYC).", "r²SCAN+rVV10 single point, 18 runs: from 9 s (77 atoms, 12 k-points, light settings) to 47 s (77 atoms, 18 k-points, spin-polarised) on 16 vCPUs (Intel Xeon), summing to 7.1 min.", "r²SCAN+rVV10 relaxation, 5 runs (spin-polarised): from 73 s (77 atoms, 12 k-points, 12 steps) to 2.3 min (154 atoms, 36 k-points, 2 steps) on 16 vCPUs (Intel Xeon), summing to 8.1 min.", "r²SCAN+rVV10 single point with band energies, 2 runs (77 atoms, 72 k-points, spin-polarised): 2.3 min (bands at 66 k-points) and 2.8 min (bands at 106 k-points) on 16 vCPUs (Intel Xeon).", "Together these used 5.5 vCPU-hours."]}}